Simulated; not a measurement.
{"formula": "Mn2NbS6", "space_group": "C2/m", "property": "phonon spectrum", "method": {"name": "harmonic phonons by finite displacements in r²SCAN+rVV10", "program": "Our DFT code for the forces and phonopy 4.13 for the interpolation, with our own scripts for the force constants and sums", "known_error": "In our tests of r²SCAN, 11 of 136 crystals with a measured structure had an imaginary mode, and in 7 crystals whose lowest mode was at 20i to 73i cm⁻¹, VASP's lay within 9 cm⁻¹ of it."}, "notes": ["The force constants are from frozen waves at 6 distinct wavevectors, on a superlattice that is at least 6 Å across.", "The electrons are smeared by 0.15 eV, which weakens any anomaly that comes from the Fermi surface.", "The zone's boundary is listed only where a wave doubles the cell.", "The k-points can move a metal's low modes far: in our tests a denser mesh raised one by half in one metal, and made a large imaginary one real in another.", "The dispersion's lines are in the reciprocal axes of the conventional cell, and run from Γ up to the wave that doubles the primitive cell. A point with * is interpolated, which is least sure for the lowest branches, and can make a real mode imaginary. On a superlattice under 10 Å across, a low mode with * can be off by half or more, as one was in our test of HfVGe.", "A negative frequency is an imaginary one.", "Wavevectors q are in the reciprocal axes of the conventional cell.", "The remaining notes are on the crystal's structure and ground state.", "Without a U, r²SCAN+rVV10 can turn an insulating sulfide or selenide with moments into a metal, as r²SCAN did GaV₄S₈ in our tests, though most such metals had no gap in HSE06 either.", "r²SCAN+rVV10 can give a metal moments that are too large, or that the real one lacks, and can choose the wrong order."], "caution": "Some of these results are doubtful; see the notes after them.", "structure": {"cell": {"a": 14.787, "b": 3.35, "c": 7.208, "beta": 107.75}, "sites": [["Mn", "4i", 0.3343, 0, 0.6698], ["Nb", "2a", 0, 0, 0], ["S", "4i", 0.1697, 0, 0.557], ["S", "4i", 0.1748, 0, 0.1084], ["S", "4i", 0.499, 0, 0.2502]], "relaxed_in": "r²SCAN+rVV10", "starting_structure": "a calculated one from the Alexandria database"}, "values": {"has_imaginary_modes": true, "most_imaginary_frequency_cm-1": -46, "most_imaginary_at": "q = (1/2, 1/2, 0)", "highest_frequency_cm-1": 401, "optical_frequencies_at_gamma_cm-1": [58, 76, 92, 124, 136, 184, 204, 249, 256, 258, 259, 267, 280, 284, 298, 299, 311, 318, 326, 333, 358, 359, 361, 394], "frequencies_at_zone_boundary_cm-1": {"q = (1/2, 1/2, 0)": [-46, 93, 132, 139, 151, 157, 162, 204, 212, 246, 246, 250, 259, 277, 281, 285, 290, 304, 309, 314, 320, 320, 324, 346, 347, 351, 362], "q = (1/2, 1/2, 1/2)": [-45, 95, 131, 137, 153, 157, 160, 202, 210, 244, 248, 249, 260, 275, 280, 286, 295, 305, 311, 316, 316, 322, 324, 342, 346, 350, 360], "q = (1, 0, 1/2)": [10, 31, 57, 69, 77, 91, 116, 134, 187, 202, 248, 255, 257, 262, 268, 279, 283, 300, 303, 305, 314, 326, 334, 351, 358, 362, 401], "q = (0, 0, 1/2)": [19, 47, 49, 53, 77, 95, 133, 134, 162, 204, 255, 258, 258, 264, 267, 279, 287, 287, 289, 295, 316, 324, 338, 354, 356, 378, 379], "q = (1, 0, 0)": [24, 42, 46, 54, 73, 95, 136, 138, 166, 206, 255, 255, 261, 262, 266, 280, 286, 289, 289, 291, 318, 323, 338, 360, 360, 377, 378]}, "dispersion_cm-1": {"(ζ, 0, 0)": {"ζ = 0": [0, 0, 0, 58, 76, 92, 124, 136, 184, 204, 249, 256, 258, 259, 267, 280, 284, 298, 299, 311, 318, 326, 333, 358, 359, 361, 394], "ζ = 1/2*": [21, 31, 33, 70, 74, 78, 132, 136, 176, 205, 251, 256, 260, 262, 265, 280, 283, 292, 296, 303, 318, 324, 337, 358, 361, 364, 390], "ζ = 1": [24, 42, 46, 54, 73, 95, 136, 138, 166, 206, 255, 255, 261, 262, 266, 280, 286, 289, 289, 291, 318, 323, 338, 360, 360, 377, 378]}, "(0, ζ, 0)": {"ζ = 0": [0, 0, 0, 58, 76, 92, 124, 136, 184, 204, 249, 256, 258, 259, 267, 280, 284, 298, 299, 311, 318, 326, 333, 358, 359, 361, 394], "ζ = 1/2*": [-45, 93, 131, 141, 153, 156, 162, 205, 211, 244, 244, 252, 261, 279, 280, 286, 290, 303, 308, 313, 318, 320, 329, 334, 350, 358, 360], "ζ = 1": [24, 42, 46, 54, 73, 95, 136, 138, 166, 206, 255, 255, 261, 262, 266, 280, 286, 289, 289, 291, 318, 323, 338, 360, 360, 377, 378]}, "(0, 0, ζ)": {"ζ = 0": [0, 0, 0, 58, 76, 92, 124, 136, 184, 204, 249, 256, 258, 259, 267, 280, 284, 298, 299, 311, 318, 326, 333, 358, 359, 361, 394], "ζ = 1/4*": [21, 32, 34, 71, 75, 78, 130, 135, 174, 204, 250, 258, 259, 263, 265, 279, 282, 296, 296, 303, 317, 324, 335, 356, 358, 366, 390], "ζ = 1/2": [19, 47, 49, 53, 77, 95, 133, 134, 162, 204, 255, 258, 258, 264, 267, 279, 287, 287, 289, 295, 316, 324, 338, 354, 356, 378, 379]}}, "density_of_states": {"bin_width_cm-1": 25, "percent_of_modes": [1, 2, 3, 5, 4, 7, 5, 3, 3, 7, 13, 13, 14, 9, 8, 1, 0], "percent_imaginary": 1.5}, "mean_frequency_cm-1": null, "zero_point_energy_meV_per_atom": null, "vibrational_entropy_J_per_K_mol_atoms": null, "isochoric_heat_capacity_J_per_K_mol_atoms": null}, "ground_state": {"method": "r²SCAN+rVV10", "program": "our DFT code", "energy_above_hull_meV_per_atom": 58, "magnetic_order": "ferromagnetic", "kind_of_order_is_decided_in_this_method": false}, "notes_on_the_results": {"notes": ["The imaginary modes weren't calculated again with more k-points, although too few can make one where the bands are steep.", "There are imaginary modes at 2 of the 6 wavevectors that were calculated. The lowest calculated mode is 46i cm⁻¹ at q = (1/2, 1/2, 0). It has 91% of its kinetic energy on Nb. Nb moves furthest. So in r²SCAN the crystal would distort at 0 K, but that functional can invent such a mode in a magnetic metal. In our test it gave a stable ferromagnet (hcp Co) a mode of about 250i cm⁻¹ in two codes, where PBEsol has a real one at 266 cm⁻¹.", "The sums over the modes don't count as values, since they need every mode to be real. With every imaginary mode, which is 1.5% of all, taken as a real one of the same size, the sums over the zone give a mean frequency of 240 cm⁻¹, a zero-point energy of 44.6 meV per atom, and at 298 K an entropy of 26.4 and a heat capacity of 22.0 J/(K·mol of atoms).", "The forces are those of its calculated ferromagnetic order at 0 K.", "The remaining notes are on the crystal's structure and ground state.", "The magnetic order is undecided, since the lowest states are too close to rank with confidence."]}, "run_times": {"this_property": ["Our DFT code, r²SCAN+rVV10 single point, 81 runs (spin-polarised): from 23 s (9 atoms, 384 k-points) to 76 s (18 atoms, 192 k-points) on 16 vCPUs (AMD EPYC), summing to 66 min.", "phonopy, phonon spectrum and thermal properties from given force constants (9 atoms): 2 s on 4 vCPUs (AMD EPYC).", "phonopy, phonon density of states from given force constants (9 atoms): 2 s on 4 vCPUs (AMD EPYC).", "phonopy, phonon dispersion from given force constants (9 atoms): 2 s on 4 vCPUs (AMD EPYC).", "Together these used 18 vCPU-hours."]}}